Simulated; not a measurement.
{"material": "amorphous Hf₅₉Al₄₁ oxide", "family": "amorphous high-κ oxides", "design": {"base": "Hf", "second": "Al", "second_percent": 41, "third": null, "third_percent": 0, "fourth": null, "fourth_percent": 0, "nitrogen": 0}, "nominal_atomic_percent": {"Al": 14.67, "Hf": 21.11, "O": 64.22}, "method": "One cell of this glass, which learned potentials quenched from the melt and DFT then relaxed. One cell's values scatter about the glass's. Springs kept the hot anions from pairing. So fast a quench leaves more disorder than a real glass has, and the composition may really crystallise or unmix. VASP then calculated the cells in r²SCAN+rVV10 at one k-point, without spin. A cell counts as relaxed if no force is over 0.15 eV/Å. A learned potential proposes how the ions follow a strain or a field, and directions in which it slides are pinned. That can leave one cell's modulus a fifth too high. The moduli are Voigt's averages, an upper bound. Neighbours are counted within 1.32 times the cation's usual distance to its three nearest anions, and their means are over the cations. The mean bond length averages each kind of bond's median. The formation energy is from the elements' crystals and molecules, whose runs had their own cutoff and k-meshes, with no correction. The electrons' responses are plain r²SCAN's. The spectrum is of independent electrons on a finer mesh, with the empty bands raised by HSE06's shift. Tauc's line is fitted where α is 30,000 to 200,000 per cm, and no gap is given where it ends well below the cells' lowest transitions. The index is at 633 nm, from ε∞ in a finite field, with that spectrum's dispersion.", "check_against_measurements": {"summary": "Against measurements on dense films and bulk glasses of oxides and oxynitrides, this method's mean error, and its root-mean-square error in a change, were: density 1% low and 5% (45 cases); Young's modulus 18% low and 21% (29 cases); index 1% high and 3% (34 cases); dielectric constant κ 3% low and 37% (76 cases); Tauc gap 13% low and 23% (31 cases, and 1 with no value). Over amorphous materials of all sorts, they were 1% high and 2% for 50 bond lengths, and 1% high and 13% for 53 coordination numbers. No formation energy or thermal conductivity was compared.", "properties": {"density": {"bar": "met", "least_change_taken_as_resolved": "12%"}, "Young's modulus": {"bar": "missed, with an error in a change of 21% (23% among films), against a bar of 11% and 64% for predicting no change", "least_change_taken_as_resolved": "26%"}, "refractive index": {"bar": "missed, with an error in a change of 4.1% among films, against a bar of 3.5% and 19% for predicting no change", "least_change_taken_as_resolved": "7%"}, "dielectric constant κ": {"bar": "missed, with an error in a change of 37% (45% among films), against a bar of 15% and 90% for predicting no change", "least_change_taken_as_resolved": "57%"}, "Tauc gap": {"bar": "missed, with an error in a change of 23%, against a bar of 9% and 39% for predicting no change", "least_change_taken_as_resolved": "26%"}, "mean bond length": {"bar": "missed, with an error in a change of 2.7% among films, against a bar of 2% and 22% for predicting no change", "least_change_taken_as_resolved": "4%"}, "mean coordination number": {"bar": "missed, with an error in a change of 13% (15% among films), against a bar of 10% and 69% for predicting no change", "least_change_taken_as_resolved": "17%"}}}, "atoms_in_the_cell": {"Al": 14, "Hf": 21, "O": 63}, "density_g_per_cm3": 7.965, "youngs_modulus_gpa": 152.431, "mean_coordination": 6.2, "mean_bond_length_angstrom": 2.052, "formation_energy_ev_per_atom": -3.543, "static_dielectric_constant": 17.875, "refractive_index": 2.012, "tauc_gap_ev": 5.555, "bulk_modulus_gpa": 149.418, "shear_modulus_gpa": 57.306, "electronic_dielectric_constant": 3.948, "hse06_gap_between_levels_at_gamma_ev": 5.494, "failures": [], "structure_from_the_learned_potential": {"cubic_cell_side_angstrom": 10.243, "positions_angstrom": {"Al": [[6.931, 7.484, 9.447], [8.991, 1.668, 2.611], [1.605, 1.261, 3.208], [1.758, 7.953, 7.525], [3.184, 4.395, 10.117], [6.72, 9.942, 7.627], [0.637, 5.056, 9.191], [4.268, 6.908, 10.093], [0.853, 7.093, 2.4], [2.015, 6.212, 4.77], [3.683, 5.37, 2.754], [0.011, 5.212, 6.694], [1.381, 7.561, 10.19], [9.984, 10.023, 7.989]], "Hf": [[8.328, 5.111, 4.251], [6.945, 0.535, 0.847], [8.211, 2.141, 5.63], [7.819, 4.444, 1.095], [0.994, 2.602, 5.64], [3.968, 9.622, 9.081], [3.85, 1.945, 1.143], [0.745, 3.962, 1.985], [8.176, 7.929, 1.962], [8.887, 2.582, 9.009], [6.549, 9.876, 4.34], [3.695, 0.668, 5.948], [3.397, 4.798, 6.753], [5.259, 7.121, 4.969], [6.5, 5.224, 7.572], [5.744, 2.389, 8.627], [8.351, 7.782, 6.381], [0.327, 9.464, 4.675], [3.917, 8.957, 2.428], [5.764, 2.936, 3.536], [0.615, 10.131, 0.759]], "O": [[7.287, 1.038, 8.975], [8.387, 9.252, 7.799], [4.581, 8.461, 0.576], [6.994, 3.643, 4.991], [5.04, 1.432, 4.696], [0.969, 9.881, 2.817], [2.216, 8.045, 1.503], [10.123, 8.111, 1.152], [10.16, 3.945, 7.974], [4.951, 0.753, 7.594], [0.364, 8.856, 6.637], [9.951, 0.882, 9.462], [3.808, 5.629, 0.932], [8.642, 9.076, 4.679], [0.799, 8.904, 9.133], [6.449, 8.539, 6.062], [4.405, 3.23, 9.817], [1.184, 7.676, 4.092], [8.206, 2.186, 0.908], [1.81, 5.555, 2.979], [5.831, 2.161, 1.7], [2.559, 0.371, 0.151], [9.379, 6.276, 2.772], [7.442, 1.499, 3.668], [2.896, 7.553, 9.103], [7.586, 3.097, 7.416], [5.052, 3.749, 7.314], [2.214, 3.282, 0.806], [1.503, 4.727, 5.806], [0.502, 6.438, 8.023], [7.378, 8.807, 0.317], [2.541, 6.92, 6.305], [0.449, 1.779, 1.806], [1.848, 0.675, 5.027], [2.444, 4.766, 8.599], [6.807, 7.774, 3.524], [7.706, 6.416, 0.63], [9.868, 1.42, 6.967], [1.541, 2.986, 3.706], [5.056, 0.818, 10.097], [9.828, 1.377, 4.338], [4.073, 3.627, 2.665], [2.863, 2.559, 6.443], [2.889, 9.5, 7.331], [9.499, 3.856, 5.486], [1.126, 5.872, 0.467], [5.787, 8.758, 8.585], [3.776, 5.369, 4.686], [3.248, 0.769, 2.675], [8.668, 10.151, 1.97], [7.06, 6.087, 5.618], [7.845, 6.681, 8.078], [4.477, 9.13, 4.633], [5.792, 9.891, 2.396], [4.244, 7.072, 3.107], [6.752, 4.768, 2.774], [4.907, 6.199, 6.813], [7.083, 0.643, 6.148], [9.732, 4.085, 0.159], [5.627, 6.208, 9.262], [9.531, 6.343, 5.554], [9.1, 3.634, 2.783], [7.063, 3.886, 9.549]]}}, "structure_relaxed_by_dft": {"cubic_cell_side_angstrom": 10.229, "positions_angstrom": {"Al": [[6.929, 7.466, 9.448], [8.974, 1.672, 2.606], [1.605, 1.27, 3.205], [1.767, 7.942, 7.505], [3.185, 4.383, 10.1], [6.706, 9.919, 7.611], [0.633, 5.04, 9.178], [4.26, 6.899, 10.081], [0.854, 7.077, 2.384], [2.01, 6.211, 4.755], [3.686, 5.36, 2.754], [0.016, 5.213, 6.681], [1.37, 7.544, 10.16], [9.976, 10.013, 7.98]], "Hf": [[8.306, 5.108, 4.251], [6.939, 0.527, 0.839], [8.201, 2.139, 5.615], [7.789, 4.422, 1.094], [0.993, 2.612, 5.637], [3.973, 9.604, 9.074], [3.85, 1.944, 1.134], [0.74, 3.964, 1.978], [8.164, 7.912, 1.97], [8.876, 2.574, 8.996], [6.534, 9.87, 4.338], [3.681, 0.663, 5.944], [3.403, 4.791, 6.737], [5.237, 7.119, 4.973], [6.5, 5.217, 7.564], [5.739, 2.384, 8.602], [8.34, 7.777, 6.368], [0.319, 9.464, 4.663], [3.897, 8.957, 2.427], [5.745, 2.931, 3.539], [0.621, 10.113, 0.763]], "O": [[7.282, 1.029, 8.96], [8.382, 9.24, 7.786], [4.577, 8.449, 0.578], [6.979, 3.645, 4.989], [5.046, 1.416, 4.7], [0.987, 9.869, 2.809], [2.206, 8.045, 1.476], [10.099, 8.096, 1.154], [10.153, 3.935, 7.951], [4.949, 0.73, 7.579], [0.364, 8.84, 6.619], [9.94, 0.886, 9.451], [3.783, 5.626, 0.934], [8.617, 9.066, 4.662], [0.794, 8.896, 9.119], [6.431, 8.54, 6.062], [4.407, 3.226, 9.805], [1.174, 7.67, 4.076], [8.194, 2.184, 0.906], [1.815, 5.548, 2.975], [5.831, 2.142, 1.711], [2.571, 0.376, 0.153], [9.371, 6.248, 2.762], [7.433, 1.509, 3.671], [2.895, 7.544, 9.081], [7.574, 3.093, 7.405], [5.049, 3.745, 7.301], [2.205, 3.278, 0.797], [1.506, 4.727, 5.79], [0.517, 6.432, 8.01], [7.383, 8.789, 0.321], [2.558, 6.916, 6.279], [0.446, 1.778, 1.804], [1.841, 0.681, 5.018], [2.44, 4.757, 8.587], [6.792, 7.74, 3.532], [7.69, 6.398, 0.64], [9.856, 1.415, 6.957], [1.534, 2.994, 3.698], [5.058, 0.82, 10.08], [9.815, 1.373, 4.327], [4.061, 3.617, 2.646], [2.866, 2.561, 6.43], [2.871, 9.492, 7.324], [9.483, 3.856, 5.48], [1.106, 5.861, 0.475], [5.787, 8.733, 8.583], [3.796, 5.339, 4.677], [3.249, 0.785, 2.679], [8.649, 10.138, 1.982], [7.053, 6.087, 5.628], [7.842, 6.674, 8.075], [4.456, 9.122, 4.628], [5.78, 9.865, 2.397], [4.219, 7.07, 3.11], [6.726, 4.757, 2.771], [4.905, 6.194, 6.818], [7.084, 0.645, 6.149], [9.712, 4.077, 0.149], [5.621, 6.19, 9.261], [9.524, 6.339, 5.539], [9.078, 3.625, 2.779], [7.045, 3.866, 9.531]]}}, "run_times": ["melt and quench on the learned potential PET-MAD-S 1.6 (with VASP's single points, to correct its pressure), 4 runs (98 atoms): 2,858 to 3,148 s each on 4 vCPUs (Intel Xeon).", "r²SCAN+rVV10 relaxation in VASP, 6 runs (98 to 103 atoms): 214 to 661 s each on 16 vCPUs (AMD EPYC, Intel Xeon).", "r²SCAN response to a field in VASP, 4 runs (98 to 103 atoms): 679 to 1,653 s each on 16 vCPUs (AMD EPYC).", "r²SCAN+rVV10 force constants in VASP, 4 runs (98 to 103 atoms): 515 to 835 s each on 16 vCPUs (AMD EPYC, Intel Xeon).", "r²SCAN+rVV10 elastic constants in VASP, 6 runs (98 to 103 atoms): 695 to 1,142 s each on 16 vCPUs (AMD EPYC, Intel Xeon).", "HSE06 levels in VASP, 4 runs (98 to 103 atoms): 125 to 181 s each on 16 vCPUs (AMD EPYC, Intel Xeon).", "r²SCAN optical spectrum in VASP, 4 runs (98 to 103 atoms): 430 to 606 s each on 16 vCPUs (AMD EPYC).", "melt and quench on the learned potential PET-MAD-S 1.6, 2 runs (103 atoms): 4,311 to 4,903 s each on 4 vCPUs (Intel Xeon)."]}